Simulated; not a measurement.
{"formula": "SrF2", "space_group": "Fm-3m", "property": "the gap in a hybrid made for molecules, with unscreened exchange at long range", "method": {"name": "a long-range corrected hybrid, starting from the crystal as relaxed in r²SCAN", "program": "dft", "settings": {"hybrid": "LC-wPBE"}, "run_in": "LC-ωPBE", "as_run": ["The DFT code calculated the crystal as relaxed in r²SCAN, with no atom moved, in LC-ωPBE, which has no exact exchange at short range and 100% at long range, on PBE."], "in_general": "CAM-B3LYP (Yanai et al., 2004) and LC-ωPBE (Vydrov and Scuseria, 2006) lack a crystal's screening. Spin–orbit coupling and zero-point motion are left out. Allowing for those, in our tests CAM-B3LYP's gaps were 1 to 3 eV too wide in semiconductors and main-group oxides, and LC-ωPBE's 4 to 5, reaching 5 and 7 with partly filled d shells. CAM-B3LYP was within about 1 eV in alkali halides and alkaline-earth fluorides. The DFT code gives the levels and the moments. Our own scripts find the band edges, taking levels between the k-mesh's points from a like hybrid of shorter range."}, "notes": ["The DFT code calculated the crystal as relaxed in r²SCAN, with no atom moved, in LC-ωPBE, which has no exact exchange at short range and 100% at long range, on PBE."], "structure": {"cell": {"a": 5.791}, "sites": [["Sr", "4a", 0, 0, 0], ["F", "8c", 0.25, 0.25, 0.25]], "relaxed_in": "r²SCAN", "starting_structure": "a measured one from the Crystallography Open Database"}, "values": {"band_gap_by_LC-ωPBE_in_eV": 14.61}, "notes_on_the_results": {"notes": ["Band gap (LC-ωPBE): 14.61 eV, indirect, from X to Γ. The least direct gap is 14.72 eV, at Γ. r²SCAN's own gap is 7.60 eV, and its least direct gap is 7.70 eV."]}, "run_times": {"this_calculation": ["LC-ωPBE single point (3 atoms, 5×5×5 k-mesh): 4 s on 16 vCPUs (Intel Xeon).", "The DFT code, double-range-separated hybrid single point with band energies (3 atoms, 5×5×5 k-mesh, bands at 4 k-points): 10 s on 16 vCPUs (AMD EPYC).", "Together these used 3.7 vCPU-minutes."]}}